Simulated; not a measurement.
{"formula": "SrCuF5", "space_group": "C2/c", "property": "band gap and magnetic moments under pressure", "method": {"name": "r²SCAN, from cells of slightly less and more volume with the shape and atoms relaxed, at 0 K", "program": "dft", "known_error": "In our tests of r²SCAN on nine mostly stiff crystals without moments, the gap's dE/d ln V was on average 1.0 eV from the measured one and its dE/dP 7 meV per GPa, though a soft crystal's error per GPa can be many times that, and those tests say nothing of a magnet's slopes."}, "notes": ["The remaining notes are on the crystal's structure and ground state.", "r²SCAN can choose the wrong magnetic order, or give one to a crystal that really has none."], "caution": "Some of these results are doubtful; see the notes after them.", "structure": {"cell": {"a": 9.237, "b": 6.624, "c": 7.688, "beta": 114.76}, "sites": [["Sr", "4e", 0, 0.4523, 0.25], ["Cu", "4a", 0, 0, 0], ["F", "4e", 0, 0.0559, 0.25], ["F", "8f", 0.0195, 0.2809, -0.0226], ["F", "8f", 0.2183, 0.0291, 0.6127]], "relaxed_in": "r²SCAN", "starting_structure": "a calculated one from the Alexandria database"}, "values": {"gap_slope_with_pressure_meV_per_GPa": null, "gap_slope_with_log_volume_eV": null, "least_direct_gap_slope_with_log_volume_eV": null, "log_moment_slope_with_log_volume": null, "hydrostatic_bulk_modulus_GPa": null}, "ground_state": {"method": "r²SCAN", "program": "dft", "energy_above_hull_meV_per_atom": 12, "band_gap_eV": 1.31, "magnetic_order": "antiferromagnetic"}, "notes_on_the_results": {"notes": ["Under pressure the structure rearranges, with atoms moving by up to 0.12 Å, so the numbers that follow may be far off, and don't count as results. With 2% less and more volume (steps of 0.02 in ln V), and the shape and atoms relaxed, in the same magnetic order, the pressure changes by +0.83 and −1.23 GPa, which is a bulk modulus of 51.4 GPa. Each 1% of volume changes a by 0.31%, b by 0.46% and c by 0.26%, and the angles too. The r²SCAN gap changes by +22 meV when squeezed and by −12 meV when stretched. Those make no single slope. The squeezed side alone gives a dE/d ln V of −1.12 eV and the stretched side −0.62, and neither counts as a result. The least direct gap changes by +15 meV when squeezed and by −9 meV when stretched, so its dE/d ln V is −0.60 eV and its dE/dP is 11.7 meV per GPa. The integral of the spin density's size, which is 0.27 μB per atom, changes by −0.03% when squeezed and by +0.04% when stretched, so d ln m/d ln V is 0.02.", "Its elastic constants didn't settle whether the structure is mechanically stable, and these results are for it with its symmetry kept.", "The remaining notes are on the crystal's structure and ground state.", "The crystal's relaxation moved far from the starting structure.", "Against the structure on which the magnetic orders were first compared, the lowest one's relaxation strains the crystal by up to 19.6% and shifts atoms by up to 0.75 Å.", "Without a U, the gap in r²SCAN of a compound with moments on an open d shell can be several times too narrow."]}, "run_times": {"this_property": ["r²SCAN relaxation in a fixed cell, 9 runs (28 atoms, 100 k-points, spin-polarised): from 30 s (1 step) to 69 s (5 steps) on 16 vCPUs (AMD EPYC), summing to 7.0 min.", "r²SCAN single point with band energies, 3 runs (28 atoms, 100 k-points, bands at 38 k-points, spin-polarised): 29 to 34 s each on 16 vCPUs (AMD EPYC), summing to 96 s.", "Together these used 2.3 vCPU-hours."]}}